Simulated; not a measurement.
{"formula": "CrHfF6", "space_group": "I4/mmm", "property": "effective masses", "method": {"name": "r²SCAN+U without spin–orbit coupling or phonons, as the bare bands' conductivity masses, averaged over each edge's carriers at 300 K", "program": "The DFT code and BoltzTraP2 26.3.1", "known_error": "We have no test on magnets, whose masses depend strongly on the functional and the U."}, "notes": ["A carrier's mass is the harmonic mean over directions.", "The distance to the next band is the least at one k-point, among the states within 0.1 eV of the edge.", "The moments are held in their order, which a real crystal may have lost at 300 K. Another order, even of nearly the same energy, can halve or double a heavy mass.", "Values are capped at 50 mₑ. A heavier mass is only rough, and the interpolation's noise can make it far too light.", "These masses can depend strongly on the U, and with the same U two codes differed by a quarter in one of our tests. Real carriers in such a crystal may hop as small polarons, which are left out.", "The remaining notes are on the crystal's structure and ground state.", "In our tests on five chlorides and bromides, the gap in r²SCAN with a U was up to 1.5 eV too narrow. We have tested no fluoride, whose gap may be several eV too narrow.", "r²SCAN+U can choose the wrong magnetic order, or give one to a crystal that really has none."], "caution": "Some of these results are doubtful; see the notes after them.", "structure": {"cell": {"a": 5.682, "c": 8.57}, "sites": [["Cr", "2a", 0, 0, 0], ["Hf", "2b", 0, 0, 0.5], ["F", "4e", 0, 0, 0.2693], ["F", "8h", 0.2495, 0.2495, 0]], "relaxed_in": "r²SCAN+U (U = 1 eV on Cr)", "starting_structure": "a calculated one, made by putting other elements into a structure from the Materials Project or the Crystallography Open Database and relaxing it with the learned potential PET-OMat"}, "values": {"electron_mass_mₑ": 2.0, "electron_masses_by_direction_mₑ": {"in the ab plane": 1.4, "along c": "over 50"}, "electron_density_of_states_mass_mₑ": 5.2, "effective_density_of_conduction_states_at_300_K_per_cm3": 2.9e+20, "distance_to_the_next_conduction_band_of_its_spin_eV": 1.18, "hole_mass_mₑ": 3.0, "hole_masses_by_direction_mₑ": {"in the ab plane": 16, "along c": 1.1}, "hole_density_of_states_mass_mₑ": 6.5, "effective_density_of_valence_states_at_300_K_per_cm3": 4.2e+20, "distance_to_the_next_valence_band_of_its_spin_eV": 1.14}, "ground_state": {"method": "r²SCAN+U", "program": "dft", "energy_above_hull_meV_per_atom": 34, "magnetic_order": "antiferromagnetic"}, "notes_on_the_results": {"notes": ["Electrons: 1.35 mₑ in the ab plane and 6300 along c, with a harmonic mean of 2.03. Their density-of-states mass, with all bands and valleys, is 5.16 mₑ. At the edge's own wavevector, the next band of its spin lies 1.19 eV higher. Among the states within 0.1 eV of the edge, that vertical distance falls to about 1.18 eV.", "The gap of these bands, 1.79 eV, is well under HSE06's, 3.89, but HSE06 can overstate the gaps of such compounds, so either may be the nearer.", "The magnetic cell is twice as large as the crystal's primitive cell. That folds the bands, so the next band can be the same one, brought from another wavevector.", "The remaining notes are on the crystal's structure and ground state.", "The lowest calculated mixture of competing phases rests on the fitted energy of Cr, with which that metal's compounds are usually off by 0.1 eV for each of its atoms, and seldom by over 0.3. Alloys and other metal-rich compounds of Cr are left out in r²SCAN+U, and one of them might lower the mixture."]}, "run_times": {"this_property": ["r²SCAN+U single point with band energies, 6 runs (16 atoms, 216 k-points, spin-polarised): from 18 s (bands at 42 k-points) to 1.9 min (bands at 260 k-points) on 16 vCPUs, summing to 5.0 min.", "BoltzTraP2, band interpolation and Boltzmann transport (16 atoms, 4 bands, 518 irreducible k-points): 3 s on 4 vCPUs (AMD EPYC).", "Together these used 80 vCPU-minutes."]}}